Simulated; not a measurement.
{"formula": "RbKS", "space_group": "Pnma", "property": "orbital make-up of the electronic states", "method": {"name": "r²SCAN+rVV10, with Löwdin's projections of the states", "program": "our DFT code", "known_error": "In our tests on 61 crystals, our DFT code and VASP agreed within 0.05 eV on a centre and 1 point on a share nine times in ten, but another choice of orbitals often changes a share by 10 to 60% of itself, and typically moves a centre by 0.1 eV, or by 0.3 for an early metal's d and 0.7 for a metal's p."}, "notes": ["Our DFT code projects the states on free atoms' orbitals, made orthogonal by Löwdin's method, and our own script averages over energy, so counts and shares are approximate.", "A shell's centre is the mean energy of the middle 80% of its filled states, over all its element's atoms, and its marks are the means around their 10% and 90% points. Its count includes its share of the bonds, so a formally empty shell has one too.", "Energies are from the valence-band top, and states are counted down to −17 eV. A shell may have gaps between its marks, so its centre is a mean and needn't be a level. Weight in a distant band can pull a mark far out, and the centre too.", "The shares of the highest filled and the lowest empty state are means over any states that are degenerate with them. Those within 0.3 eV can differ, since a flatter band nearby can outweigh that state.", "These states are calculated without spin–orbit coupling, which would split Rb 4p.", "The remaining notes are on the crystal's structure and ground state.", "The gap in r²SCAN+rVV10 is typically 20 to 30% too narrow, by our tests."], "caution": "Some of these results are doubtful; see the notes after them.", "structure": {"cell": {"a": 8.135, "b": 4.977, "c": 9.38}, "sites": [["Rb", "4c", 0.0209, 0.25, 0.1821], ["K", "4c", 0.1502, 0.25, 0.576], ["S", "4c", 0.2635, 0.25, 0.8923]], "relaxed_in": "r²SCAN+rVV10", "starting_structure": "a calculated one from the Materials Project"}, "values": {"filled_shells": {"Rb 4p": {"electrons_per_atom": 6.0, "centre_eV": -10.8, "lower_mark_eV": -11.0, "upper_mark_eV": -10.5}, "K 3p": {"electrons_per_atom": 6.0, "centre_eV": -13.16, "lower_mark_eV": -13.3, "upper_mark_eV": -13.1}, "S 3p": {"electrons_per_atom": 5.4, "centre_eV": -0.36, "lower_mark_eV": -0.8, "upper_mark_eV": -0.1}}, "shares_within_0.3_eV_of_the_valence_band_top_percent": {"S 3p": 95, "the rest": 5}, "shares_within_0.3_eV_of_the_conduction_band_bottom_percent": {"S 3p": 4, "the rest": 96}, "shares_of_the_highest_filled_state_percent": {"S 3p": 97, "the rest": 3}, "shares_of_the_lowest_empty_state_percent": {"the rest": 100}}, "ground_state": {"method": "r²SCAN+rVV10", "program": "our DFT code", "energy_above_hull_meV_per_atom": 0, "magnetic_order": "none"}, "notes_on_the_results": {"notes": ["The highest energy at which Rb 4p holds most of the states is −10.63 eV, and the next band begins 0.45 eV above that. The highest energy at which K 3p holds most of the states is −13.03 eV, and the next band begins 1.85 eV above that.", "The rest of the states lies in shells that aren't named, such as most elements' outer s, or in no orbital, as between the atoms. At the conduction-band bottom it is so large that the named shells are a poor description. Most metals' empty p shells aren't projected on, so their neighbours' counts and shares take in part of that weight.", "The remaining notes are on the crystal's structure and ground state.", "Learned potentials relaxed some other structures of this formula and put them higher, and DFT didn't calculate them, so one may still be lower."]}, "run_times": {"this_property": ["Our DFT code, r²SCAN+rVV10 single point with density of states (12 atoms, 45 k-points, 462-point k-mesh for the density of states): 21 s on 16 vCPUs (AMD EPYC)."]}}